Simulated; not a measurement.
{"formula": "LiSrC3O3N3", "space_group": "C2/c", "property": "effective masses", "method": {"name": "r²SCAN without spin–orbit coupling or phonons, as the bare bands' conductivity masses, averaged over each edge's carriers at 300 K", "program": "The DFT code and BoltzTraP2 26.3.1", "known_error": "We have no test on bands as narrow as its holes', whose masses depend strongly on the functional, and whose real carriers often hop as small polarons, while in our tests the electrons' masses of 12 semiconductors were 8% off HSE06's."}, "notes": ["A carrier's mass is the harmonic mean over directions.", "The distance to the next band is the least at one k-point, among the states within 0.1 eV of the edge.", "Coordinates of k are in the reciprocal axes of the conventional cell.", "The remaining notes are on the crystal's structure and ground state.", "The gap in r²SCAN is typically 20 to 30% too narrow, by our tests."], "structure": {"cell": {"a": 11.679, "b": 6.806, "c": 12.407, "beta": 102.87}, "sites": [["Li", "8f", 0.1471, 0.132, 0.0729], ["Sr", "8f", 0.1691, 0.1026, 0.3439], ["C", "8f", 0.0203, 0.2126, 0.6273], ["C", "8f", 0.0786, 0.4669, 0.1518], ["C", "8f", 0.1162, 0.4617, 0.9148], ["O", "8f", 0.042, 0.0277, 0.6392], ["O", "8f", 0.164, 0.3435, 0.1784], ["O", "8f", 0.2221, 0.4758, 0.4471], ["N", "8f", 0.0324, 0.4012, 0.381], ["N", "8f", 0.093, 0.2659, 0.915], ["N", "8f", 0.1082, 0.3414, 0.6582]], "relaxed_in": "r²SCAN", "starting_structure": "a measured one from the Crystallography Open Database"}, "values": {"electron_mass_mₑ": 2.5, "electron_masses_by_direction_mₑ": {"along b": 1.3, "at 6° from the normal to the ab plane": 2.8, "at 6° from a": 21}, "electron_density_of_states_mass_mₑ": 4.4, "effective_density_of_conduction_states_at_300_K_per_cm3": 2.3e+20, "conduction_bottom_at": "near k = (0.01, 0.49, −0.01)", "distance_to_the_next_conduction_band_eV": 0.04, "hole_mass_mₑ": 6.0, "hole_masses_by_direction_mₑ": {"at 5° from c": 3.3, "along b": 9.3, "at 5° from the normal to the bc plane": 11}, "hole_density_of_states_mass_mₑ": 9.2, "effective_density_of_valence_states_at_300_K_per_cm3": 7e+20, "valence_top_at": "Γ", "distance_to_the_next_valence_band_eV": 0.0}, "ground_state": {"method": "r²SCAN", "program": "dft", "energy_above_hull_meV_per_atom": 0, "magnetic_order": "none"}, "run_times": {"this_property": ["r²SCAN single point with band energies, 7 runs (44 atoms, 24 k-points): from 9 s (bands at 1 k-point) to 85 s (bands at 266 k-points) on 16 vCPUs (AMD EPYC), summing to 5.2 min.", "BoltzTraP2, band interpolation and Boltzmann transport (44 atoms, 13 bands, 561 irreducible k-points): 18 s on 4 vCPUs (Intel Xeon).", "Together these used 85 vCPU-minutes."]}}